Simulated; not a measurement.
{"formula": "HgInBr", "space_group": "P4/nmm", "property": "band gap", "method": {"name": "HSE06, without phonons or spin–orbit coupling, but for the values that name the coupling", "program": "dft", "known_error": "In our tests HSE06 closed several narrow gaps, of up to 0.3 eV, and an optical one of 0.75 eV. A zero can also be false where the real crystal has a lower symmetry."}, "notes": ["The calculation keeps the crystal's symmetry, so it could miss a gap that needs orbitals or charges to order, or atoms to pair."], "caution": "The crystal's structure or ground state is in some doubt; see the notes after the results.", "structure": {"origin_choice": 2, "cell": {"a": 4.286, "c": 9.975}, "sites": [["Hg", "2c", 0.25, 0.25, -0.013], ["In", "2c", 0.25, 0.25, 0.3034], ["Br", "2c", 0.25, 0.25, 0.6113]], "relaxed_in": "r²SCAN+rVV10", "starting_structure": "a calculated one from the Alexandria database"}, "values": {"band_gap_eV": 0.0, "band_gap_with_spin_orbit_eV": 0.0}, "ground_state": {"method": "r²SCAN+rVV10", "program": "dft", "energy_above_hull_meV_per_atom": 67, "band_gap_eV": 0.0, "band_gap_with_spin_orbit_eV": 0.0, "magnetic_order": "none"}, "notes_on_the_results": {"notes": ["When HSE06 is made self-consistent with spin–orbit coupling, there is still no gap.", "The remaining notes are on the crystal's structure and ground state.", "The crystal's relaxation moved far from the starting structure."]}, "run_times": {"this_property": ["HSE06 single point with band energies (6 atoms, 147 k-points, bands at 5 k-points): 34 s on 16 vCPUs (Intel Xeon).", "r²SCAN+SOC single point with band energies (6 atoms, 144 k-points, with a search for the band edges over many further k-points): 6 s on 16 vCPUs (AMD EPYC).", "HSE06+SOC single point with band energies (6 atoms, 147 k-points, bands at 3 k-points): 5.4 min on 16 vCPUs (AMD EPYC).", "r²SCAN single point, 2 runs (6 atoms): 9 s (64 k-points) and 19 s (486 k-points) on 4 vCPUs (Intel Xeon).", "r²SCAN single point with band energies (6 atoms, 256 k-points, bands at 126 k-points): 21 s on 4 vCPUs (Intel Xeon).", "Together these used 1.7 vCPU-hours."]}}